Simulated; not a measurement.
{"formula": "CoRh4ZnGa2", "space_group": "P4/mmm", "property": "magnetic ground state among collinear orders", "method": {"name": "r²SCAN", "program": "dft", "known_error": "On metals of V to Ni other than oxides and halides in our tests, it told rightly whether a magnet has a net moment or is an antiferromagnet in 82 of 96, made strong magnets' net moments 14% too large on average, and gave moments to 13 of 22 that have no magnetic order. Its competing phases and elements may have used any of our builds. Put on one zero, their energies agreed within 0.13 meV per atom in nine of ten, but about one magnetic run in fifty ended in another state."}, "notes": ["The moments are spins alone, and a site's is that within a sphere whose radius is about 0.4 of its atom's shortest bond.", "Moments that are too large can reverse the polarisation's sign, as they do in iron.", "r²SCAN puts the magnetic metals Cr, Fe and Co too low in energy beside many of their compounds, so one that has been made can seem unstable, most of all where that element is among its competing phases.", "In our tests r²SCAN made most magnetic metals' net moments too large, a few by over half. A weak moment can be several times too large, and even a large one may not be real."], "caution": "Some of these results are doubtful; see the notes after them.", "values": {"magnetic_order": "ferromagnetic", "kind_of_order_is_decided_in_this_method": true, "net_moment_μB_per_formula_unit": 3.31, "magnetisation_T": 0.36, "site_moments_μB": {"Co": 2.3, "Rh": 0.3}, "spin_polarisation_at_fermi_level_percent": -33, "list_of_orders": [{"order": "parallel spins", "energy_meV_per_magnetic_atom": 0}, {"order": "spins opposed in none of the Co–Co pairs at 4.23 Å and half at 5.94 Å", "energy_meV_per_magnetic_atom": 20}, {"order": "spins opposed in none of the Co–Co pairs at 4.23 Å and all at 5.94 Å", "energy_meV_per_magnetic_atom": 37}, {"order": "spins opposed in half of the Co–Co pairs at 4.23 Å and all at 5.94 Å", "energy_meV_per_magnetic_atom": 102}, {"order": "spins opposed in all of the Co–Co pairs at 4.23 Å and all at 5.94 Å", "energy_meV_per_magnetic_atom": 122}]}, "structure": {"cell": {"a": 4.228, "c": 5.936}, "sites": [["Co", "1a", 0, 0, 0], ["Rh", "4i", 0, 0.5, 0.2477], ["Zn", "1d", 0.5, 0.5, 0.5], ["Ga", "1b", 0, 0, 0.5], ["Ga", "1c", 0.5, 0.5, 0]], "relaxed_in": "r²SCAN", "starting_structure": "a calculated one from the Open Quantum Materials Database"}, "ground_state": {"method": "r²SCAN", "program": "dft", "energy_above_hull_meV_per_atom": 18}, "notes_on_the_results": {"notes": ["By their coarse meshes of k-points, the list's energies can be several meV off.", "The polarisation is averaged over about 0.1 eV, and is negative since it favours the minority spin.", "This is the lowest state found from eight collinear starts. The list's distances and energies, per Co, are from rougher runs with fewer k-points, on the structure relaxed from parallel spins. With the two compared states relaxed and with the full k-points, the best other state of short period (spins opposed in none of the pairs at 4.23 Å and all at 5.94 Å) lies 36 meV per Co higher. An order that turns over less often, as with two layers up and two down, or unevenly, as with one spin in four, lies closer to parallel spins, at +15.1 meV per Co with the full k-points, but isn't counted as the best other state. The list leaves out further states, from +107 up."]}}